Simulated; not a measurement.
{"formula": "SrGa2Sb2", "space_group": "R-3m", "property": "band gap", "method": {"name": "HSE06, without phonons or spin–orbit coupling, but for the values that name the coupling", "program": "dft", "known_error": "In our tests HSE06 closed several narrow gaps, of up to 0.3 eV, and an optical one of 0.75 eV. A zero can also be false where the real crystal has a lower symmetry."}, "caution": "The crystal's structure or ground state is in some doubt; see the notes after the results.", "values": {"band_gap_eV": 0.0, "band_gap_with_spin_orbit_eV": 0.0}, "structure": {"cell": {"a": 4.351, "c": 26.609}, "sites": [["Sr", "3a", 0, 0, 0], ["Ga", "6c", 0, 0, 0.4544], ["Sb", "6c", 0, 0, 0.2505]], "relaxed_in": "r²SCAN+rVV10", "starting_structure": "a calculated one, made by putting other elements into a structure from the Materials Project or the Crystallography Open Database and relaxing it with the learned potential PET-OMat"}, "ground_state": {"method": "r²SCAN+rVV10", "program": "dft", "energy_above_hull_meV_per_atom": 12, "band_gap_eV": 0.0, "band_gap_with_spin_orbit_eV": 0.0, "magnetic_order": "none"}, "notes_on_the_results": {"notes": ["The bands touch, cross or nearly do, so any gap is under 0.05 eV.", "The band edges aren't followed once the gap has closed, so how far the bands overlap or have crossed is unknown.", "When HSE06 is made self-consistent with spin–orbit coupling, any gap is still under 0.05 eV.", "The remaining notes are on the crystal's structure and ground state.", "The crystal lies 12 meV per atom above another structure of this formula, one built by analogy with a form of SrGa₂As₂, in space group P2/m.", "The ground state's bands, in r²SCAN+rVV10, touch or overlap only slightly, and that functional can close a real gap."]}, "run_times": {"this_property": ["HSE06 single point with band energies (5 atoms, 100 k-points, bands at 3 k-points): 16 s on 16 vCPUs (AMD EPYC).", "HSE06+SOC single point with band energies (5 atoms, 100 k-points, bands at 3 k-points): 2.1 min on 16 vCPUs (AMD EPYC).", "Together these used 38 vCPU-minutes."]}}